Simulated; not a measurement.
{"series": "added S (1/2 for each (1×1) cell), on bare close-packed faces of the class: metal", "what_changes": "the material, and with it the slab's cell and thickness", "about": "These values are gathered from the members' own records, and the series may have further members that aren't given here. A pair of members is compared in the methods that have both. The methods disagree on it if two put it in opposite orders, each by more than any stated margin, and it's otherwise too close to tell if one is within that margin. Signs are counted likewise. A percentage is null where the mean size is within the margin. Agreement between methods doesn't show that they're right.", "quantities": [{"quantity": "the mean energy of 1/2 S₂(g) → S(surface), in eV", "methods_and_checks": [{"for": ["bare Ag(111), at 6.9 per nm²", "bare Al(111), at 7.3 per nm²", "bare Cu(111), at 9.1 per nm²", "bare Ir(111), at 7.9 per nm²", "bare Pd(111), at 7.6 per nm²", "bare Rh(111), at 8.0 per nm²", "bare Ru(0001), at 7.9 per nm²"], "about": "r²SCAN+rVV10, on the lowest structures that a search on learned potentials and DFT's relaxations found. A mean or a change counts from the starting surface. RPBE and rev-vdW-DF2 are single points on the r²SCAN+rVV10 structures and lattice, and of those only rev-vdW-DF2 has dispersion. The cell keeps the untreated lattice, so a modified layer can be strained. Energies have no zero-point, thermal or spin–orbit terms, and none is a barrier. Against measurements, r²SCAN+rVV10 overbound atoms on metals by a mean 12% of their bonds (28% for halogens), where RPBE erred by 5%, and its shifts of levels were off by 38%. Both missed our marks."}, {"for": ["bare Ni(111), at 9.6 per nm²"], "about": "r²SCAN+rVV10, on the lowest structures that a search on learned potentials and DFT's relaxations found. A mean or a change counts from the starting surface. The cell keeps the untreated lattice, so a modified layer can be strained. Energies have no zero-point, thermal or spin–orbit terms, and none is a barrier. Against measurements, r²SCAN+rVV10 overbound atoms on metals by a mean 12% of their bonds (28% for halogens), where RPBE erred by 5%, and its shifts of levels were off by 38%. Both missed our marks."}], "members": [{"member": "bare Ag(111), at 6.9 per nm²", "note": "Back bonds broken in the cell: 19. Added atoms that lie beneath a neighbour: 0. Atoms other than H, N, O, S and halogens that lie over 1.2 Å from the starting places that they best match: 3 Ag (up to 5.2 Å; 3 lifted by over 1.5 Å, and at most 2.5). New bonds among the surface's own atoms: 3 Ag–Ag.", "r²SCAN+rVV10": -1.34, "RPBE": -0.75, "rev-vdW-DF2": -1.16}, {"member": "bare Al(111), at 7.3 per nm²", "note": "Back bonds broken in the cell: 12. Added atoms that lie beneath a neighbour: 1. Atoms other than H, N, O, S and halogens that lie over 1.2 Å from the starting places that they best match: 2 Al (up to 2.2 Å; 2 lifted by over 1.5 Å, and at most 2.1).", "r²SCAN+rVV10": -2.58, "RPBE": -2.03, "rev-vdW-DF2": -2.5}, {"member": "bare Cu(111), at 9.1 per nm²", "note": "Back bonds broken in the cell: 20. Added atoms that lie beneath a neighbour: 0. Atoms other than H, N, O, S and halogens that lie over 1.2 Å from the starting places that they best match: 3 Cu (up to 4.4 Å; 3 lifted by over 1.5 Å, and at most 2.3). New bonds among the surface's own atoms: 3 Cu–Cu.", "r²SCAN+rVV10": -1.86, "RPBE": -1.14, "rev-vdW-DF2": -1.64}, {"member": "bare Ir(111), at 7.9 per nm²", "note": "The added atoms lie on the surface, and break none of its back bonds.", "r²SCAN+rVV10": -2.6, "RPBE": -1.82, "rev-vdW-DF2": -2.4}, {"member": "bare Ni(111), at 9.6 per nm²", "note": "Back bonds broken in the cell: 14. Added atoms that lie beneath a neighbour: 0. Atoms other than H, N, O, S and halogens that lie over 1.2 Å from the starting places that they best match: 2 Ni (up to 4.7 Å; 2 lifted by over 1.5 Å, and at most 2.1). New bonds among the surface's own atoms: 4 Ni–Ni. Its own record lists a doubt.", "r²SCAN+rVV10": -2.29, "RPBE": -1.64, "rev-vdW-DF2": -2.25}, {"member": "bare Pd(111), at 7.6 per nm²", "note": "Back bonds broken in the cell: 14. Added atoms that lie beneath a neighbour: 1. Atoms other than H, N, O, S and halogens that lie over 1.2 Å from the starting places that they best match: 2 Pd (up to 5.0 Å; 2 lifted by over 1.5 Å, and at most 2.3). New bonds among the surface's own atoms: 4 Pd–Pd. Its own record lists a doubt.", "r²SCAN+rVV10": -2.05, "RPBE": -1.42, "rev-vdW-DF2": -1.98}, {"member": "bare Rh(111), at 8.0 per nm²", "note": "The added atoms lie on the surface, and break none of its back bonds. Its own record lists a doubt.", "r²SCAN+rVV10": -2.71, "RPBE": -1.93, "rev-vdW-DF2": -2.55}, {"member": "bare Ru(0001), at 7.9 per nm²", "note": "The added atoms lie on the surface, and break none of its back bonds.", "r²SCAN+rVV10": -3.17, "RPBE": -2.41, "rev-vdW-DF2": -3.01}], "agreement": {"margin": 0.03, "all methods": {"on_each_member's_sign": {"agree": 8, "disagree": 0}, "on_each_pair's_order": {"agree": 26, "disagree": 1, "too_close_to_tell": 1}}, "RPBE against r²SCAN+rVV10": {"on_each_member's_sign": {"agree": 8, "disagree": 0}, "on_each_pair's_order": {"agree": 26, "disagree": 1, "too_close_to_tell": 1}, "mean_difference": 0.683, "mean_absolute_difference_as_percent_of_the_mean_size": 29.4, "mean_absolute_difference_in_changes_between_members_as_percent_of_their_mean_size": 15.9}, "rev-vdW-DF2 against r²SCAN+rVV10": {"on_each_member's_sign": {"agree": 8, "disagree": 0}, "on_each_pair's_order": {"agree": 27, "disagree": 0, "too_close_to_tell": 1}, "mean_difference": 0.139, "mean_absolute_difference_as_percent_of_the_mean_size": 6.0, "mean_absolute_difference_in_changes_between_members_as_percent_of_their_mean_size": 11.6}}}, {"quantity": "the change of the work function, in eV", "methods_and_checks": [{"for": ["bare Ag(111), at 6.9 per nm²", "bare Al(111), at 7.3 per nm²", "bare Cu(111), at 9.1 per nm²", "bare Pd(111), at 7.6 per nm²"], "about": "r²SCAN+rVV10, on the lowest structures that a search on learned potentials and DFT's relaxations found. A mean or a change counts from the starting surface. RPBE and rev-vdW-DF2 are single points on the r²SCAN+rVV10 structures and lattice, and of those only rev-vdW-DF2 has dispersion. The cell keeps the untreated lattice, so a modified layer can be strained. Energies have no zero-point, thermal or spin–orbit terms, and none is a barrier. Against measurements, r²SCAN+rVV10 overbound atoms on metals by a mean 12% of their bonds (28% for halogens), where RPBE erred by 5%, and its shifts of levels were off by 38%. Both missed our marks. A rebuilt layer's shift of levels depends on the structure that its search ended in, which all the methods share. In 76 such layers a second search moved it by a mean 22% (0.24 eV) in r²SCAN+rVV10, and by up to 2 eV, with a change of sign. It moved 78 plain overlayers' shifts by a mean 4%, and seven of those by 0.05 to 0.5 eV."}, {"for": ["bare Ir(111), at 7.9 per nm²", "bare Rh(111), at 8.0 per nm²", "bare Ru(0001), at 7.9 per nm²"], "about": "r²SCAN+rVV10, on the lowest structures that a search on learned potentials and DFT's relaxations found. A mean or a change counts from the starting surface. RPBE and rev-vdW-DF2 are single points on the r²SCAN+rVV10 structures and lattice, and of those only rev-vdW-DF2 has dispersion. The cell keeps the untreated lattice, so a modified layer can be strained. Energies have no zero-point, thermal or spin–orbit terms, and none is a barrier. Against measurements, r²SCAN+rVV10 overbound atoms on metals by a mean 12% of their bonds (28% for halogens), where RPBE erred by 5%, and its shifts of levels were off by 38%. Both missed our marks."}, {"for": ["bare Ni(111), at 9.6 per nm²"], "about": "r²SCAN+rVV10, on the lowest structures that a search on learned potentials and DFT's relaxations found. A mean or a change counts from the starting surface. The cell keeps the untreated lattice, so a modified layer can be strained. Energies have no zero-point, thermal or spin–orbit terms, and none is a barrier. Against measurements, r²SCAN+rVV10 overbound atoms on metals by a mean 12% of their bonds (28% for halogens), where RPBE erred by 5%, and its shifts of levels were off by 38%. Both missed our marks. A rebuilt layer's shift of levels depends on the structure that its search ended in, which all the methods share. In 76 such layers a second search moved it by a mean 22% (0.24 eV) in r²SCAN+rVV10, and by up to 2 eV, with a change of sign. It moved 78 plain overlayers' shifts by a mean 4%, and seven of those by 0.05 to 0.5 eV."}], "members": [{"member": "bare Ag(111), at 6.9 per nm²", "r²SCAN+rVV10": 0.45, "RPBE": 0.46, "rev-vdW-DF2": 0.36}, {"member": "bare Al(111), at 7.3 per nm²", "r²SCAN+rVV10": 0.73, "RPBE": 0.73, "rev-vdW-DF2": 0.76}, {"member": "bare Cu(111), at 9.1 per nm²", "r²SCAN+rVV10": 0.17, "RPBE": 0.19, "rev-vdW-DF2": 0.14}, {"member": "bare Ir(111), at 7.9 per nm²", "r²SCAN+rVV10": -0.95, "RPBE": -0.92, "rev-vdW-DF2": -1.03}, {"member": "bare Ni(111), at 9.6 per nm²", "note": "Its own record lists a doubt.", "r²SCAN+rVV10": 0.08, "RPBE": -0.18, "rev-vdW-DF2": -0.27}, {"member": "bare Pd(111), at 7.6 per nm²", "note": "Its own record lists a doubt.", "r²SCAN+rVV10": -0.19, "RPBE": -0.22, "rev-vdW-DF2": -0.35}, {"member": "bare Rh(111), at 8.0 per nm²", "note": "Its own record lists a doubt.", "r²SCAN+rVV10": -0.22, "RPBE": -0.24, "rev-vdW-DF2": -0.4}, {"member": "bare Ru(0001), at 7.9 per nm²", "r²SCAN+rVV10": 0.09, "RPBE": 0.1, "rev-vdW-DF2": -0.04}], "agreement": {"margin": 0.03, "RPBE against r²SCAN+rVV10": {"on_each_member's_sign": {"agree": 7, "disagree": 1}, "on_each_pair's_order": {"agree": 26, "disagree": 0, "too_close_to_tell": 2}, "mean_difference": -0.03, "mean_absolute_difference_as_percent_of_the_mean_size": 13.2, "mean_absolute_difference_in_changes_between_members_as_percent_of_their_mean_size": 14.7}, "rev-vdW-DF2 against r²SCAN+rVV10": {"on_each_member's_sign": {"agree": 6, "disagree": 2}, "on_each_pair's_order": {"agree": 26, "disagree": 0, "too_close_to_tell": 2}, "mean_difference": -0.124, "mean_absolute_difference_as_percent_of_the_mean_size": 36.5, "mean_absolute_difference_in_changes_between_members_as_percent_of_their_mean_size": 22.8}}}]}